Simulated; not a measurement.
{"formula": "SrAlSiN3", "space_group": "P2_1", "property": "Seebeck coefficient against doping and temperature", "of": {"carriers": "electrons"}, "method": {"name": "Boltzmann equation at a constant relaxation time, on HSE06's bands with spin–orbit coupling, as our own script fitted them to its levels and r²SCAN's", "program": "The DFT code and BoltzTraP2 26.3.1", "known_error": "In our only tests with gaps over 1 eV in r²SCAN, on three oxides and TiCoSb, whose gaps reach 2.2 eV, it fell short of all 14 measured coefficients, typically by a third."}, "notes": ["BoltzTraP2 interpolated the bands from 455 k-points that symmetry leaves distinct, and misses further points near the edges by about 1 meV.", "Each mass is that of one parabolic band with as many electrons and the same conductivity or Seebeck coefficient.", "The values without an axis are for grains of all orientations side by side. In so low a symmetry the axes are the conductivity's principal ones, which are found anew at each doping and temperature.", "While one sign of carrier conducts, the coefficient depends on how the relaxation time changes with energy, and not on its length. The second set of values has scattering in proportion to the density of states, which in doped crystals missed measurements by more, nearly always falling short, and sometimes had the wrong sign.", "Doping only moves the Fermi level in the static crystal's bands, which is crude at 10²¹ per cm³. Phonon drag and polarons are left out, and whether the crystal can be so doped or so heated isn't calculated.", "The remaining notes are on the crystal's structure and ground state.", "The gap in r²SCAN is typically 20 to 30% too narrow, by our tests."], "caution": "Some of these results are doubtful; see the notes after them.", "structure": {"cell": {"a": 5.692, "b": 5.16, "c": 5.725, "beta": 119.35}, "sites": [["Sr", "2a", 0.1835, 0, 0.1891], ["Al", "2a", 0.4737, 0.982, 0.8266], ["Si", "2a", 0.1708, 0.4875, 0.5277], ["N", "2a", 0.1386, 0.1572, 0.6033], ["N", "2a", 0.2831, 0.5005, 0.2996], ["N", "2a", 0.3825, 0.6331, 0.8354]], "relaxed_in": "r²SCAN", "starting_structure": "a calculated one from the Materials Project"}, "values": {"net_doping_per_cm3": [1e+18, 1e+19, 1e+20, 1e+21], "seebeck_coefficient_microvolt_per_K": {"300 K": [-536, -342, -178, -81], "600 K": [-680, -482, -293, -133], "900 K": [-749, -551, -355, -176]}, "seebeck_coefficient_with_scattering_by_density_of_states_microvolt_per_K": {"300 K": [-441, -248, -82, -32], "600 K": [-563, -365, -179, -59], "900 K": [-641, -444, -251, -97]}, "seebeck_coefficient_by_axis_microvolt_per_K": {"best conducting": {"300 K": [-527, -332, -164, -67], "600 K": [-658, -461, -271, -116], "900 K": [-726, -528, -333, -156]}, "second": {"300 K": [-542, -348, -185, -84], "600 K": [-692, -494, -305, -146], "900 K": [-766, -568, -372, -193]}, "third": {"300 K": [-548, -355, -199, -95], "600 K": [-703, -505, -314, -141], "900 K": [-761, -563, -366, -179]}}, "conductivity_over_relaxation_time_1e18_per_ohm_m_s": {"300 K": [0.038, 0.37, 3.5, 26], "600 K": [0.029, 0.29, 2.8, 23], "900 K": [0.024, 0.24, 2.3, 20]}, "conductivity_over_relaxation_time_by_axis_1e18_per_ohm_m_s": {"best conducting": {"300 K": [0.056, 0.56, 5.1, 30], "600 K": [0.038, 0.38, 3.6, 26], "900 K": [0.028, 0.28, 2.7, 22]}, "second": {"300 K": [0.032, 0.32, 3.1, 24], "600 K": [0.027, 0.27, 2.6, 23], "900 K": [0.024, 0.23, 2.3, 21]}, "third": {"300 K": [0.024, 0.24, 2.3, 23], "600 K": [0.022, 0.22, 2.2, 20], "900 K": [0.02, 0.2, 2.0, 18]}}, "fermi_level_above_the_conduction_band_bottom_eV": {"300 K": [-0.09, -0.02, 0.05, 0.17], "600 K": [-0.26, -0.14, -0.01, 0.15], "900 K": [-0.46, -0.28, -0.1, 0.11]}, "conductivity_mass_in_electron_masses": {"300 K": [0.75, 0.75, 0.8, 1.1], "600 K": [0.97, 0.97, 1.0, 1.2], "900 K": [1.2, 1.2, 1.2, 1.4]}, "seebeck_mass_in_electron_masses": {"300 K": [1.4, 1.4, 1.7, 2.8], "600 K": [2.1, 2.1, 2.2, 2.6], "900 K": [2.4, 2.4, 2.4, 2.6]}, "highest_power_factor_over_relaxation_time_1e10_W_per_m_K2_s": {"300 K": 18, "600 K": 41, "900 K": 63}, "doping_at_that_power_factor_per_cm3": {"300 K": 6e+20, "600 K": 8e+20, "900 K": 1e+21}, "seebeck_coefficient_at_that_power_factor_microvolt_per_K": {"300 K": -101, "600 K": -148, "900 K": -176}, "gap_of_these_bands_eV": 4.61}, "ground_state": {"method": "r²SCAN", "program": "dft", "energy_above_hull_meV_per_atom": 6, "magnetic_order": "none"}, "notes_on_the_results": {"notes": ["The bands are r²SCAN's, corrected by a fit to HSE06's own levels at 64 k-points. Near the edges the fit misses a point that is left out of it by about 2 meV, on average.", "The bands have a gap of 4.61 eV, against a gap of 3.87 eV in r²SCAN with spin–orbit coupling.", "Within 0.3 eV of their bottom, the conduction bands have minima at a point near k = (0.32, 0, 0.32) (2 valleys), at a point near k = (0.29, 0, −0.29) (2 valleys, 0.10 eV higher) and at a point near k = (0, 0.17, 0) (2 valleys, 0.11 eV higher). Here k is in the reciprocal axes of the conventional cell. Valleys with a barrier of under 15 meV between them count as one.", "The highest power factor is sought among the dopings of 10¹⁷ to 10²¹ per cm³ that give the coefficient the carriers' own sign, and leave the Fermi level within 0.5 eV of the gap. At 900 K it is still rising at one of those limits."]}, "run_times": {"this_property": ["r²SCAN+SOC single point with band energies, 7 runs (12 atoms, 64 k-points): from 9 s (bands at 16 k-points) to 33 s (bands at 145 k-points) on 16 vCPUs (AMD EPYC), summing to 2.2 min.", "Gaussian-process model of a hybrid's correction to the bands, 3 runs: 3 to 4 s each on 4 vCPUs (Intel Xeon), summing to 11 s.", "HSE06+SOC single point with band energies, 2 runs (12 atoms, 36 k-points, light settings): 68 s (bands at 20 k-points) and 1.8 min (bands at 28 k-points) on 16 vCPUs (AMD EPYC).", "BoltzTraP2, band interpolation and Boltzmann transport (12 atoms, 16 bands, 455 irreducible k-points): 9 s on 4 vCPUs (Intel Xeon).", "BoltzTraP2, band interpolation and search for valleys (12 atoms, 16 bands, 455 irreducible k-points): 4 s on 4 vCPUs (Intel Xeon).", "Together these used 84 vCPU-minutes."]}}